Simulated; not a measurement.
{"formula": "V2CrZn", "space_group": "P4/mmm", "property": "plasma frequency and Fermi velocity", "method": {"name": "r²SCAN", "program": "The DFT code and BoltzTraP2 26.3.1", "known_error": "In our tests on 28 metals, its plasma frequencies missed the measured ones by 13% in the median and were mostly too high, most of all in the magnets Fe and FeSn, at 1.7 and 2.6 times the measured."}, "notes": ["BoltzTraP2 interpolated the bands from 2312 irreducible k-points. The sums over the Fermi surface are at 300 K, without spin–orbit coupling. The plasma frequency is Drude's, unscreened. All electrons are taken to have one mean free path λ, which isn't calculated. Correlations that make electrons heavier are left out.", "These are the figures of the magnetic order that is given, and can change much with that order.", "The remaining notes are on the crystal's structure and ground state.", "r²SCAN puts the magnetic metals Cr, Fe and Co too low in energy beside many of their compounds, so one that has been made can seem unstable, most of all where that element is among its competing phases."], "caution": "The crystal's structure or ground state is in some doubt; see the notes after the results.", "structure": {"cell": {"a": 2.962, "c": 5.896}, "sites": [["V", "2g", 0, 0, 0.2282], ["Cr", "1c", 0.5, 0.5, 0], ["Zn", "1d", 0.5, 0.5, 0.5]], "relaxed_in": "r²SCAN", "starting_structure": "a calculated one from the Alexandria database"}, "values": {"plasma_frequency_eV": 2.17, "rms_fermi_velocity_1e5_m_per_s": 3.18, "resistivity_times_mean_free_path_1e-16_ohm_m2": 36.2, "lowest_plasma_frequency_eV": 1.79, "highest_plasma_frequency_eV": 2.34, "resistivity_times_mean_free_path_along_best_axis_1e-16_ohm_m2": 31.0, "resistivity_times_mean_free_path_along_worst_axis_1e-16_ohm_m2": 54.7}, "ground_state": {"method": "r²SCAN", "program": "dft", "energy_above_hull_meV_per_atom": 75, "magnetic_order": "antiferromagnetic"}, "notes_on_the_results": {"notes": ["The plasma frequency is 2.34 eV in the ab plane and 1.79 along c, with a root mean square of 2.17. On their own k-mesh, these sums have 0.23 states per eV and atom at the Fermi level.", "The resistivity times λ is 31.0 × 10⁻¹⁶ Ω m² in the ab plane and 54.7 along c, with a harmonic mean of 36.2.", "The remaining notes are on the crystal's structure and ground state.", "DFT often gives a metal weak moments that the real one lacks, so this one's may not be real."]}, "run_times": {"this_property": ["r²SCAN single point with band energies (4 atoms, 3,872 k-points, bands at 140 k-points, spin-polarised): 36 s on 4 vCPUs (AMD EPYC).", "r²SCAN single point with band energies, 7 runs (4 atoms, 3,872 k-points, spin-polarised): from 16 s (bands at 320 k-points) to 24 s (bands at 1,156 k-points) on 16 vCPUs (AMD EPYC), summing to 2.4 min.", "BoltzTraP2, band interpolation and Boltzmann transport, 4 runs (4 atoms, 10 bands): from 8 s (140 irreducible k-points) to 64 s (2,312 irreducible k-points) on 4 vCPUs (AMD EPYC), summing to 95 s.", "Together these used 47 vCPU-minutes."]}}